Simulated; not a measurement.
{"material": "ZrO2 with Ce on 12.5% of the cation sites, stress-free", "series": ["Fluorite oxides with 4 Ce on cation sites, in a cell of 32 formula units, stress-free: the host changes", "ZrO2 with 4 X on cation sites, in a cell of 32 formula units, stress-free: the element X changes", "ZrO2 with n Ce on cation sites, in a cell of 32 formula units, stress-free: the number n changes", "ZrO2 with 4 Ce on cation sites, in a cell of 32 formula units, stress-free: the dopants' arrangement changes"], "method": "Plane-wave PAW DFT in our DFT code, with static nuclei, in a neutral periodic cell of 32 formula units, Zr28Ce4O64. Structures were searched with the learned potential PET-MAD, which also proposed the steps, and relaxed on r²SCAN+rVV10's forces at the k-point (¼, ¼, ¼). Values in r²SCAN, PBEsol and LDA are each relaxed again in that functional, on its own lattice, and HSE06's are single points on the r²SCAN+rVV10 structures. Energies, gaps and charges are taken on four k-points that include Γ, after a search for lower electronic states, which also tries spin in the main method, and in the others if the gap is narrow. A gap is between the last filled and the first empty level there, a defect's included. The smooth cutoff is centred at 570 eV, or 510 eV in HSE06. The cell's edges are free and its angles held. The polar phase's long axis is a, its polar and spacer layers alternate along b, and its polar axis is c. Space groups are those of the pure oxides. The starting state was tested for a plateau by relaxing its atoms further, towards 0.001 eV/Å, and then its cell if they moved, and any fall of over 0.5 meV per formula unit was kept. The reversed states and any minimum on a route weren't tested so. The cations are in one fixed quasi-random arrangement. Coordinations are Hoppe's effective ones, with their weighted bond lengths. The dopants' and vacancies' sites aren't searched again in the reversed state, so it can differ in energy. Uniform reversal is a climbing elastic band on which the rows of anions along c are held in step, as is the ions' net shift along a and b. The atoms are otherwise free. A barrier is its top over the starting state. That top wasn't tested for a second unstable direction, so a lower way may lie beside it. The polarisation is half the charge that a reversal moves along c, by Berry phases. Those phases, and the images' and the reversed state's energies, are at (¼, ¼, ¼). The steepest slope is the field along c at which the band's own path would run downhill throughout. Nothing is relaxed in a field, so it only estimates the intrinsic coercive field. Real films switch by nuclei and moving walls, at lower fields. The free path holds no atoms, and its barrier depends on the cell's size. It was searched with PET-MAD, on which its way between the saddles rests. The other methods have only the saddle that is highest in the main one.", "known_errors": ["The checks against measurements give mean differences, for r²SCAN+rVV10 unless another method is named. Our marks were set beforehand. A value's is in brackets, and changes between compositions or stresses have to be within 50% of their size, with 80% going the right way.", "The polarisation by the tetragonal route, against spontaneous ones inferred from Y-doped HfO2 films: 12% off on 3 values (mark 20%). This met our marks.", "That polarisation, against √3 times the remanent one of (111) HfO2 films with Ce, Y or Zr: 2.1 times as large on 5 values (mark 20%); the changes are 46% off; 2 of 2 go the right way. This missed our marks. A remanent value counts only the part of a film that is polar and switches.", "The steepest slope of a uniform reversal's energy against its polarisation, on the route where it's least, against the coercive fields along c of (111) HfO2 films with Ce, Y or Zr: 7.7 times as large on 5 values (mark 50%). This missed our marks. Films switch by nuclei and moving walls.", "Barriers have no measured values. Other dopants weren't checked, nor the effects of vacancies or strain.", "VASP's r²SCAN+rVV10 differs by 4% on 22 barriers (of 74 meV per formula unit on average).", "In undoped crystals, on 24 barriers (of 106 meV per formula unit on average), the differences from the RPA are 5% for r²SCAN+rVV10, 7% for r²SCAN, 5% for PBEsol, 9% for LDA and 12% for HSE06.", "The free path is searched twice, the second time harder, and the lower sound one is kept. ", "Our DFT code warns that the Berry phases' mesh is coarse, but 2×2×4 k-points changed 15 polarisations by 0.3% at most.", "Another quasi-random arrangement of the dopants changed 48 uniform barriers by 11% on average, and 37 meV per formula unit at most."], "starting_state": {"r²SCAN+rVV10": {"a_b_c_A": [5.307, 5.112, 5.141], "volume_per_cation_site_A3": 34.87, "by_element": {"Ce": {"coordination": 6.8, "bond_A": 2.272, "bader_charge_e": 2.41}, "Zr": {"coordination": 6.7, "bond_A": 2.15, "bader_charge_e": 2.69}, "O": {"coordination": 3.4, "bond_A": 2.16, "bader_charge_e": -1.33}}, "mean_anion_shifts_from_fluorite_A": {"tetragonal_along_a": 0.345, "polar_along_c": 0.264, "antipolar_along_c": 0.263}}, "gap_eV": {"r²SCAN+rVV10": 2.3, "HSE06": 3.87}}, "uniform_reversal": {"by the tetragonal structure": {"motion": "The threefold oxygens go back through their fluorite sites, and the same layers end polar.", "barrier_meV_per_formula_unit": {"r²SCAN+rVV10": 24.3, "r²SCAN": 24.5, "PBEsol": 22.3, "HSE06": 24.3}, "polarisation_uC_per_cm2": {"r²SCAN+rVV10": 47.7, "r²SCAN": 45.7, "PBEsol": 48.0, "LDA": 49.3}, "steepest_slope_as_a_field_there_and_back_MV_per_cm": {"r²SCAN+rVV10": [7.2, 6.6], "r²SCAN": [7.1, 6.5], "PBEsol": [6.8, 6.3], "LDA": [8.4, 8.4]}, "reversed_state's_energy_meV_per_formula_unit": {"r²SCAN+rVV10": 2.9, "r²SCAN": 2.9, "PBEsol": 2.8, "LDA": 3.2}, "r²SCAN+rVV10": {"tetragonal_minimum": "yes", "anions'_mean_travel_against_the_cations_A": 0.532, "effective_charge_of_an_anion_over_that_travel_e": -1.95, "images": {"charge_switched_uC_per_cm2": [0.0, 6.5, 12.8, 18.9, 23.5, 35.3, 47.6, 60.7, 72.1, 76.7, 82.6, 88.9, 95.5], "energy_meV_per_formula_unit": [0.0, 4.5, 14.0, 21.6, 23.5, 14.8, 7.1, 15.8, 24.2, 22.6, 16.0, 7.2, 2.9], "largest_force_left_eV_per_A": 0.04}}, "top": {"r²SCAN+rVV10": {"a_b_c_A": [5.277, 5.133, 5.144], "volume_per_cation_site_A3": 34.83, "by_element": {"Ce": {"coordination": 7.1, "bond_A": 2.286, "bader_charge_e": 2.41}, "Zr": {"coordination": 6.4, "bond_A": 2.143, "bader_charge_e": 2.69}, "O": {"coordination": 3.2, "bond_A": 2.157, "bader_charge_e": -1.33}}, "mean_anion_shifts_from_fluorite_A": {"tetragonal_along_a": 0.294, "polar_along_c": -0.129, "antipolar_along_c": -0.101}}, "gap_eV": {"r²SCAN+rVV10": 2.47, "HSE06": 3.99}}}, "with the layers changing roles": {"motion": "The spacer layers turn polar as the polar ones turn into spacers. Halfway is the Pbcn structure, or the tetragonal one where the antipolar shift vanishes.", "barrier_meV_per_formula_unit": {"r²SCAN+rVV10": 24.7, "r²SCAN": 24.6, "PBEsol": 22.2, "HSE06": 24.0}, "polarisation_uC_per_cm2": {"r²SCAN+rVV10": 47.6, "r²SCAN": 45.5, "PBEsol": 47.8, "LDA": 48.9}, "steepest_slope_as_a_field_there_and_back_MV_per_cm": {"r²SCAN+rVV10": [7.0, 6.1], "r²SCAN": [6.9, 6.1], "PBEsol": [6.6, 5.8], "LDA": [7.7, 7.4]}, "reversed_state's_energy_meV_per_formula_unit": {"r²SCAN+rVV10": 5.1, "r²SCAN": 5.0, "PBEsol": 4.7, "LDA": 5.1}, "antipolar_shift_near_halfway_A": {"r²SCAN+rVV10": 0.0, "r²SCAN": 0.0, "PBEsol": 0.0, "LDA": 0.0}, "r²SCAN+rVV10": {"anions'_mean_travel_against_the_cations_A": 0.531, "effective_charge_of_an_anion_over_that_travel_e": -1.95, "images": {"charge_switched_uC_per_cm2": [0.0, 5.4, 10.8, 16.5, 23.5, 29.3, 37.2, 48.0, 58.8, 66.2, 72.8, 78.7, 84.4, 89.8, 95.3], "energy_meV_per_formula_unit": [0.0, 3.1, 10.6, 18.8, 23.3, 21.3, 14.3, 8.9, 14.3, 22.0, 24.7, 21.6, 14.8, 8.0, 5.1], "largest_force_left_eV_per_A": 0.06}}, "top": {"r²SCAN+rVV10": {"a_b_c_A": [5.281, 5.133, 5.144], "volume_per_cation_site_A3": 34.86, "by_element": {"Ce": {"coordination": 7.1, "bond_A": 2.283, "bader_charge_e": 2.41}, "Zr": {"coordination": 6.4, "bond_A": 2.142, "bader_charge_e": 2.69}, "O": {"coordination": 3.2, "bond_A": 2.156, "bader_charge_e": -1.33}}, "mean_anion_shifts_from_fluorite_A": {"tetragonal_along_a": 0.298, "polar_along_c": -0.133, "antipolar_along_c": 0.107}}, "gap_eV": {"r²SCAN+rVV10": 2.47, "HSE06": 4.02}}}, "across the cation planes": {"motion": "The threefold oxygens go on through a plane of cations, by the Pbcm structure. That moves charge the opposite way to the other two routes.", "barrier_meV_per_formula_unit": {"r²SCAN+rVV10": 129.2, "r²SCAN": 141.9, "PBEsol": 135.1, "LDA": 133.5, "HSE06": 162.0}, "polarisation_uC_per_cm2": {"r²SCAN+rVV10": 70.7, "r²SCAN": 72.1, "PBEsol": 71.0, "LDA": 71.6}, "steepest_slope_as_a_field_there_and_back_MV_per_cm": {"r²SCAN+rVV10": [12.6, 12.6], "r²SCAN": [13.5, 13.4], "PBEsol": [13.4, 13.3], "LDA": [13.4, 13.4]}, "reversed_state's_energy_meV_per_formula_unit": {"r²SCAN+rVV10": -0.2, "r²SCAN": -0.2, "PBEsol": -0.2, "LDA": -0.2}, "r²SCAN+rVV10": {"anions'_mean_travel_against_the_cations_A": 0.757, "effective_charge_of_an_anion_over_that_travel_e": -2.03, "images": {"charge_switched_uC_per_cm2": [0.0, 8.5, 18.3, 31.9, 49.9, 70.4, 90.9, 108.7, 122.5, 132.7, 141.4], "energy_meV_per_formula_unit": [0.0, 6.9, 27.3, 63.3, 107.7, 129.0, 108.3, 65.2, 28.5, 6.8, -0.2], "largest_force_left_eV_per_A": 0.04}}, "top": {"r²SCAN+rVV10": {"a_b_c_A": [5.333, 5.063, 5.037], "volume_per_cation_site_A3": 34.0, "by_element": {"Ce": {"coordination": 6.6, "bond_A": 2.276, "bader_charge_e": 2.4}, "Zr": {"coordination": 6.1, "bond_A": 2.129, "bader_charge_e": 2.67}, "O": {"coordination": 3.0, "bond_A": 2.129, "bader_charge_e": -1.32}}, "mean_anion_shifts_from_fluorite_A": {"tetragonal_along_a": 0.373, "polar_along_c": 0.629, "antipolar_along_c": 0.629}}, "gap_eV": {"r²SCAN+rVV10": 2.29, "HSE06": 3.87}}}}, "easiest_uniform_route": {"r²SCAN+rVV10": "by the tetragonal structure or with the layers changing roles (within 2 meV)", "r²SCAN": "by the tetragonal structure or with the layers changing roles (within 2 meV)", "PBEsol": "with the layers changing roles or by the tetragonal structure (within 2 meV)", "HSE06": "with the layers changing roles or by the tetragonal structure (within 2 meV)"}, "lowest_free_path_found": {"search": "PET-MAD relaxed 14 paths, towards 3 reversed states. The one that was kept, by its r²SCAN+rVV10 top, began as the route with the layers changing roles, taken as a moving front. It has 2 high summits in PET-MAD, of which r²SCAN+rVV10 refined 1.", "barrier_meV_per_formula_unit": {"r²SCAN+rVV10": 22.0, "r²SCAN": 22.5, "PBEsol": 19.9, "LDA": 14.7, "HSE06": 22.3}, "r²SCAN+rVV10": {"barrier_eV_per_cell": 0.7, "barrier_over_the_lowest_uniform_one": 0.91, "rows_of_oxygen_at_the_top": {"under a fifth of the way": 8, "on their way": 7, "over four fifths of the way": 1}}, "top": {"r²SCAN+rVV10": {"a_b_c_A": [5.278, 5.13, 5.145], "volume_per_cation_site_A3": 34.82, "by_element": {"Ce": {"coordination": 7.3, "bond_A": 2.293, "bader_charge_e": 2.42}, "Zr": {"coordination": 6.4, "bond_A": 2.143, "bader_charge_e": 2.69}, "O": {"coordination": 3.2, "bond_A": 2.158, "bader_charge_e": -1.33}}, "mean_anion_shifts_from_fluorite_A": {"tetragonal_along_a": 0.292, "polar_along_c": 0.121, "antipolar_along_c": 0.097}}, "gap_eV": {"r²SCAN+rVV10": 2.44, "HSE06": 3.96}}}, "changes": {"from": "ZrO2, stress-free", "the barrier to uniform reversal by the tetragonal structure, in meV per formula unit": {"r²SCAN+rVV10": -17.9, "r²SCAN": -16.3, "PBEsol": -19.2, "HSE06": -16.8, "methods_agree_on_the_sign": "yes"}, "the barrier to uniform reversal with the layers changing roles, in meV per formula unit": "Not compared, as the two cases' bands pass by different structures halfway.", "the barrier to uniform reversal across the cation planes, in meV per formula unit": {"r²SCAN+rVV10": 0.1, "r²SCAN": -0.5, "PBEsol": 0.3, "LDA": 2.8, "HSE06": -1.8, "methods_agree_on_the_sign": "too close to tell"}, "the barrier on the lowest free path found, in meV per formula unit": {"r²SCAN+rVV10": -20.2, "r²SCAN": -18.3, "PBEsol": -21.7, "LDA": -23.6, "HSE06": -18.6, "methods_agree_on_the_sign": "yes", "note": "The two paths lead to different reversed states, by different routes, which the methods can rank differently. The two paths differ in kind, as only one has its rows in step at its top."}, "the polarisation that reverses by the tetragonal structure, in μC/cm²": {"r²SCAN+rVV10": -6.0, "r²SCAN": -6.0, "PBEsol": -6.5, "LDA": -7.1, "methods_agree_on_the_sign": "yes"}, "the polarisation that reverses across the cation planes, in μC/cm²": {"r²SCAN+rVV10": 4.2, "r²SCAN": 4.3, "PBEsol": 4.8, "LDA": 5.5, "methods_agree_on_the_sign": "yes"}}, "r²SCAN+rVV10_structure_at_the_top_by_the_tetragonal_structure": {"cell_A": [[10.554, 0.0, 0.0], [0.0, 10.265, 0.0], [0.0, 0.0, 10.288]], "fractional_positions": {"Ce": "0.9945 0.0012 0.0208; 0.2500 0.5004 0.2667; 0.4967 0.4970 0.5193; 0.5021 0.7521 0.7717", "Zr": "0.9934 0.0040 0.5292; 0.0063 0.2458 0.2798; 0.0060 0.2528 0.7746; 0.9914 0.5086 0.0259; 0.9913 0.5018 0.5261; 0.0069 0.7496 0.2781; 0.0064 0.7432 0.7729; 0.2555 0.9997 0.2769; 0.2594 0.0095 0.7768; 0.2411 0.2463 0.0240; 0.2408 0.2436 0.5249; 0.2560 0.5026 0.7760; 0.2451 0.7541 0.0227; 0.2401 0.7429 0.5295; 0.4944 0.0045 0.0290; 0.4917 0.0071 0.5236; 0.5094 0.2412 0.2730; 0.5085 0.2469 0.7787; 0.4956 0.5036 0.0243; 0.5075 0.7493 0.2750; 0.7599 0.0055 0.2786; 0.7566 0.0057 0.7742; 0.7417 0.2475 0.0296; 0.7445 0.2480 0.5279; 0.7593 0.5066 0.2765; 0.7580 0.5041 0.7790; 0.7397 0.7453 0.0269; 0.7456 0.7498 0.5233", "O": "0.1477 0.1254 0.1515; 0.1016 0.1119 0.3950; 0.1466 0.1120 0.6430; 0.1118 0.1251 0.8898; 0.0879 0.3689 0.1358; 0.1492 0.3572 0.3900; 0.0860 0.3604 0.6315; 0.1636 0.3646 0.8827; 0.1384 0.6263 0.1366; 0.1011 0.6199 0.3989; 0.1407 0.6116 0.6452; 0.1031 0.6178 0.8922; 0.0979 0.8658 0.1419; 0.1681 0.8586 0.3821; 0.0860 0.8566 0.6272; 0.1558 0.8676 0.8818; 0.3963 0.1319 0.1505; 0.3514 0.1279 0.4029; 0.3978 0.1281 0.6534; 0.3561 0.1406 0.8989; 0.3430 0.3882 0.1102; 0.4014 0.3739 0.3714; 0.3342 0.3789 0.6312; 0.4216 0.3995 0.8663; 0.3986 0.6355 0.1449; 0.3598 0.6419 0.3979; 0.3808 0.6281 0.6494; 0.3500 0.6309 0.9030; 0.3389 0.8905 0.1294; 0.4191 0.8962 0.3724; 0.3391 0.8860 0.6310; 0.3997 0.8966 0.8873; 0.6450 0.1130 0.1483; 0.6058 0.1179 0.3975; 0.6476 0.1162 0.6459; 0.6033 0.1181 0.8990; 0.5869 0.3570 0.1287; 0.6581 0.3653 0.3824; 0.5962 0.3549 0.6356; 0.6672 0.3599 0.8805; 0.6460 0.6145 0.1466; 0.6130 0.6233 0.3912; 0.6502 0.6194 0.6473; 0.6112 0.6140 0.9010; 0.5849 0.8574 0.1248; 0.6679 0.8610 0.3729; 0.5933 0.8662 0.6184; 0.6599 0.8696 0.8846; 0.8887 0.1422 0.1528; 0.8549 0.1334 0.4018; 0.8976 0.1359 0.6492; 0.8524 0.1375 0.8955; 0.8343 0.3968 0.1220; 0.9075 0.3895 0.3766; 0.8386 0.3913 0.6276; 0.9163 0.3951 0.8747; 0.8949 0.6354 0.1516; 0.8568 0.6334 0.3999; 0.8950 0.6340 0.6483; 0.8549 0.6338 0.9013; 0.8361 0.8859 0.1322; 0.9166 0.8921 0.3777; 0.8362 0.8954 0.6219; 0.9038 0.8849 0.8668"}}, "run_times": ["tighter r²SCAN+rVV10 relaxations of the phases in our DFT code, 12 runs (96 atoms): 43 to 73 s each on 8 vCPUs (AMD EPYC).", "one route's r²SCAN+rVV10 relaxations and elastic bands in our DFT code, with starts and steps from PET-MAD, 3 runs (96 atoms): 941 to 2,675 s each on 4 vCPUs (AMD EPYC).", "a search for paths with PET-MAD, and its r²SCAN+rVV10 saddles in our DFT code (96 atoms): 813 s on 8 vCPUs (AMD EPYC).", "a search for paths with PET-MAD, and its r²SCAN+rVV10 saddles in our DFT code (96 atoms): 1,234 s on 16 vCPUs (AMD EPYC).", "r²SCAN+rVV10 single points in our DFT code, with a search for lower electronic states and Bader charges (96 atoms): 1,034 s on 8 vCPUs (AMD EPYC).", "the phases, bands and saddle relaxed again in r²SCAN, in our DFT code, with steps from PET-MAD (96 atoms): 1,846 s on 4 vCPUs (AMD EPYC).", "tighter r²SCAN relaxations of the phases in our DFT code (96 atoms): 249 s on 8 vCPUs (AMD EPYC).", "r²SCAN single points in our DFT code, with a search for lower electronic states (96 atoms): 518 s on 8 vCPUs (AMD EPYC).", "the phases, bands and saddle relaxed again in PBEsol, in our DFT code, with steps from PET-MAD (96 atoms): 1,367 s on 4 vCPUs (AMD EPYC).", "tighter PBEsol relaxations of the phases in our DFT code (96 atoms): 141 s on 8 vCPUs (AMD EPYC).", "PBEsol single points in our DFT code, with a search for lower electronic states (96 atoms): 351 s on 8 vCPUs (AMD EPYC).", "the phases, bands and saddle relaxed again in LDA, in our DFT code, with steps from PET-MAD (96 atoms): 1,827 s on 4 vCPUs (AMD EPYC).", "tighter LDA relaxations of the phases in our DFT code (96 atoms): 138 s on 8 vCPUs (AMD EPYC).", "LDA single points in our DFT code, with a search for lower electronic states (96 atoms): 250 s on 8 vCPUs (AMD EPYC).", "HSE06 single points in our DFT code, with a search for lower electronic states (96 atoms): 98 s on one H200.", "r²SCAN+rVV10 single points in our DFT code, with a search for lower electronic states and Berry phases (96 atoms): 1,701 s on 8 vCPUs (AMD EPYC).", "r²SCAN single points in our DFT code, with a search for lower electronic states and Berry phases (96 atoms): 1,350 s on 8 vCPUs (AMD EPYC).", "PBEsol single points in our DFT code, with a search for lower electronic states and Berry phases (96 atoms): 851 s on 8 vCPUs (AMD EPYC).", "LDA single points in our DFT code, with a search for lower electronic states and Berry phases (96 atoms): 789 s on 8 vCPUs (AMD EPYC).", "r²SCAN+rVV10 single points in our DFT code, with a search for lower electronic states, 2 runs (96 atoms): 142 to 201 s each on 8 vCPUs (AMD EPYC)."]}